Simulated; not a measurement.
{"property": "core-level binding energies and their shifts (XPS)", "surface": "α-cristobalite SiO₂(101) with 2.4 OSiMe₃ and 2.4 OH per nm²", "species": "C2H2 (acetylene), after a reaction on the surface. It has become C3H5 (with CH3 from the slab, bonded to the surface's Si). Within the slab 1 Si–C bond opened.", "structure_from": "r²SCAN+rVV10 in our DFT code relaxed it, after a search with a learned potential. That search was for the whole adsorbate and met this product on the way, so other products may lie lower, and the barrier to it wasn't calculated. In that functional it lies at -2.02 eV from the clean slab and the free adsorbate.", "series": ["Core levels of the products of the adsorption of the C2 hydrocarbons on α-cristobalite SiO₂(101) with 2.4 OSiMe₃ and 2.4 OH per nm², changing the order of the C–C bond", "Core levels of the products of the adsorption of C2H2 on the metals, nitrides and oxides that meet in selective deposition, changing the surface"], "slab": "The slab was cut from the bulk crystal, with two sheets of tetrahedra. Its lowest layers are held at the bulk's places, and their cut bonds are capped with H. Its top was annealed with the learned potential PET-MAD-S 1.6, and r²SCAN+rVV10 then chose among several forms. SiMe₃ took the place of H in half of the silanols. Here its cell has 64 O, 36 Si, 50 H and 14 C in all, on 1.63 nm², which makes 0.61 of the added species per nm². The groups are crowded, and this is one of several ways to place them.", "definition": "A binding energy is the energy that takes one electron out of that atom's core shell, with the other electrons relaxed and the nuclei held, as in the main line of an X-ray photoelectron spectrum (XPS). It counts from the clean face's vacuum level, with the substrate's own lines held where they are on the clean face, as spectra are aligned in practice. A measured spectrum counts from the sample's Fermi level, and so lies several eV lower, so it's the distances between the lines here, the substrate's included, that compare with one. A shift is this line less the other, so that a positive one is a higher binding energy. Its initial-state part is the change in the depth of the shell's Kohn–Sham level without a hole, and its final-state part is the rest, which is negative where the hole is better screened. Satellites, multiplets and vibrations are left out.", "method": "Plane-wave PAW DFT in VASP 6.6.1, in r²SCAN, HSE06 and PBEsol, all on that one structure, with a cutoff of 450 eV, real-space projectors, Gaussian smearing of 0.05 eV, the Γ point, and the Coulomb kernel cut off across the vacuum. The PAW files are O, Si_GW, H and C. Each energy is the difference of two self-consistent total energies, with and without the hole (ΔSCF). The hole is spherical and has no spin, and the rest of the core is frozen. The runs have no spin. The electron leaves the slab. Our own classical correction turns the thin slab, with a hole in every cell, into a thick solid with one hole. It treats the hole as a charge in a layered dielectric (after Komsa and Pasquarello, Phys. Rev. Lett. 110, 095505, 2013), whose permittivity is the slab's own answer to a field in r²SCAN. With a hole the bands' fillings are held, with few or no empty bands, so VASP's warnings of too few bands and of their order are expected. The energy is minimised until a step gains under 3 meV, or for at most 16 steps (twice, if those still gain over 30), in PBEsol from the ground state's orbitals, and then in each other functional from the last one's. That aims at the state which grows out of the ground state, though where the hole pulls an empty level down, electrons can drift into it. Charges are Bader's, from critic2, and count the hole's own. They're only a rough guide to a shift, since a hole makes its atom's basin swell, and the border between two atoms of one element moves easily. So a species' gain of Bader electrons overstates what the hole draws from the slab, most of all where its atom is bonded to the surface. A bond here is a distance within about 0.4 Å of the sum of two covalent radii.", "scale": "The calculation gives only differences, so each functional is made to match one measured line of each element, which no shift depends on: C 1s at 290.84 eV in CH4 gas (as given by Wang and Chong, 2025); Si 2p3/2 at 107.1 eV in SiH4 gas (our estimate from the 107.3 eV that Ozaki et al., 2016 give for Si 2p, which we take for the doublet's centre); O 1s at 539.9 eV in H2O gas (as given by Ozaki et al., 2016).", "known_errors": "Our lab check was on OH, water and small molecules on oxides, half of them on TiO₂. r²SCAN missed 14 measured shifts between two lines of one element in one sample by 0.30 eV on average, or 11% of their mean size (HSE06 by 0.31 eV and PBEsol by 0.29 eV), and by 1.1 at most, and had the right sign in 14 of the 14 of 0.2 eV or more. It missed 4 distances between lines of unlike elements by 0.34 eV on average, or 0.16% (HSE06 by 0.26 eV and PBEsol by 0.53 eV), and by 0.5 at most. That met our own marks. It had no case like this one, with such a species on this sort of substrate, so these values' errors may be larger. On the molecules by which we chose the PAW files, r²SCAN's shifts differed on average from those of all-electron PySCF, whose whole core relaxes, by 0.05 eV for C (1%; 10 molecules; 0.03 eV in the final-state part alone), 0.18 eV for Si (7%; 6 molecules; 0.11 eV in the final-state part alone) and 0.03 eV for O (2%; 8 molecules; 0.05 eV in the final-state part alone). In tests on a few insulators and semiconductors, a line moved by 0.03 eV on average and 0.16 at most with the holes twice as far apart, at the same coverage (21 holes, in PBEsol); by 0.03 eV on average and 0.10 at most with a thicker slab (9 holes, in PBEsol); by 0.01 eV on average and 0.08 at most with a finer k-mesh (15 holes, in PBEsol); by 0.03 eV on average and 0.13 at most with a cutoff of 600 eV and exact projectors (9 holes, in r²SCAN). Between our thin slabs of one compound, the distance of the substrate's own lines from each other varies by up to about 0.4 eV (0.7 in SrTiO₃). No shift of a surface species from a free molecule was checked against measurements, and such a one also has the error of the face's vacuum level. The lines are for this coverage, and include the field of the species in the other cells. In three PBEsol tests outside metals, a quarter of the coverage moved a line by 0.14 to 0.37 eV, or 14 to 27% of the species' change to the vacuum level. A line also depends on its structure: bonds 0.02 Å shorter moved one molecule's Hf 4f by 0.22 eV.", "substrate": {"about": "Its own lines are of a hole on one atom near the clean slab's middle, which is only 7 Å under its outermost atoms, moved by their initial-state shifts to the mean of that element's atoms there.", "binding_energy_eV": {"Si 2p3/2": {"r²SCAN": 107.84, "HSE06": 107.87, "PBEsol": 107.58}, "O 1s": {"r²SCAN": 537.27, "HSE06": 537.23, "PBEsol": 537.22}}, "electronic_permittivity_in_the_slab's_middle_in_r²SCAN": 2.2, "change_of_the_vacuum_level_from_the_clean_face's_in_r²SCAN_eV": 0.04}, "lines": [{"line": "C 1s", "atom": "C1", "which_is": "C in C2H2, bonded to H and C, and to Si of the surface", "atoms_like_it_with_itself": 1, "bond_lengths_ang": {"H": [1.09], "C": [1.34], "surface Si": [1.86]}, "height_over_the_clean_face's_outermost_heavy_atom_ang": -0.9, "binding_energy_eV": {"r²SCAN": 288.36, "HSE06": 288.41, "PBEsol": 288.46}, "shifts": [{"from": "free C2H2's C bonded to H and C", "eV": {"r²SCAN": -3.0, "HSE06": -2.99, "PBEsol": -3.01}, "initial-state_part_in_r²SCAN_eV": -1.08, "final-state_part_in_r²SCAN_eV": -1.92}], "in_r²SCAN": {"bader_charge_without_and_with_the_hole_e": [-0.65, -1.48], "species'_gain_of_bader_electrons_with_the_hole": 0.45, "correction_for_the_hole's_images_already_included_eV": 2.19}}, {"line": "C 1s", "atom": "C2", "which_is": "C in C2H2, bonded to H and C, and to C of the surface", "atoms_like_it_with_itself": 1, "bond_lengths_ang": {"H": [1.09], "C": [1.34], "surface C": [1.49]}, "height_over_the_clean_face's_outermost_heavy_atom_ang": -1.7, "binding_energy_eV": {"r²SCAN": 289.27, "HSE06": 289.31, "PBEsol": 289.28}, "shifts": [{"from": "free C2H2's C bonded to H and C", "eV": {"r²SCAN": -2.09, "HSE06": -2.1, "PBEsol": -2.19}, "initial-state_part_in_r²SCAN_eV": -0.24, "final-state_part_in_r²SCAN_eV": -1.85}], "in_r²SCAN": {"bader_charge_without_and_with_the_hole_e": [-0.18, -1.19], "species'_gain_of_bader_electrons_with_the_hole": 0.72, "correction_for_the_hole's_images_already_included_eV": 2.18}}, {"line": "Si 2p3/2", "atom": "Si3", "which_is": "surface Si bonded to O and 2 C, and to C of the species", "atoms_like_it_with_itself": 1, "bond_lengths_ang": {"O": [1.67], "C": [1.86, 1.87], "species C": [1.86]}, "height_over_the_clean_face's_outermost_heavy_atom_ang": -1.3, "binding_energy_eV": {"r²SCAN": 105.6, "HSE06": 105.62, "PBEsol": 105.53}, "shifts": [{"from": "the substrate's own line", "eV": {"r²SCAN": -2.24, "HSE06": -2.24, "PBEsol": -2.05}, "initial-state_part_in_r²SCAN_eV": -1.85, "final-state_part_in_r²SCAN_eV": -0.39}], "in_r²SCAN": {"bader_charge_without_and_with_the_hole_e": [2.9, 2.2], "correction_for_the_hole's_images_already_included_eV": 2.18}}, {"line": "C 1s", "atom": "C4", "which_is": "surface C bonded to 3 H, and to C of the species", "atoms_like_it_with_itself": 1, "bond_lengths_ang": {"H": [1.09, 1.09, 1.09], "species C": [1.49]}, "height_over_the_clean_face's_outermost_heavy_atom_ang": -1.3, "binding_energy_eV": {"r²SCAN": 289.34, "HSE06": 289.34, "PBEsol": 289.3}, "in_r²SCAN": {"bader_charge_without_and_with_the_hole_e": [-0.02, -1.15], "correction_for_the_hole's_images_already_included_eV": 2.19}}], "agreement_of_the_functionals": {"shifts_whose_sign_they_agree_on": 3, "shifts_whose_sign_they_disagree_on": 0, "their_mean_span": "0.10 eV, or 4% of the shifts' mean size"}, "clean_face's_top_atoms'_binding_energies_in_r²SCAN_eV": ["C bonded to 3 H and Si, 0.0 Å deep: 289.00", "Si bonded to O and 3 C, 1.4 Å deep: 105.70", "Si bonded to 4 O, 4.9 Å deep: 107.86", "C bonded to 3 H and Si, 0.8 Å deep: 288.84", "C bonded to 3 H and Si, 1.9 Å deep: 288.60", "Si bonded to 4 O, 4.3 Å deep: 107.73"], "structure": {"about": "In Å, with z along the outward normal. The atoms with lines are numbered, and the rest of the species and the slab's nearest atoms follow.", "cell_ang": [[12.857, 0.0, 0.0], [-2.052, 12.692, 0.0], [0.0, 0.0, 23.0]], "atoms": ["C1 0.00 0.00 0.00", "C2 1.00 -0.42 -0.78", "Si3 -1.79 0.14 -0.46", "C4 2.43 -0.54 -0.39", "H 0.78 -0.72 -1.81", "H 0.27 0.29 1.02", "H 3.04 0.19 -0.95", "H 2.57 -0.35 0.68", "H 2.83 -1.52 -0.64", "O -2.11 -0.71 -1.86", "C -2.87 -0.62 0.86", "C -2.24 1.93 -0.77", "H -3.90 -0.68 0.51", "H -2.54 -1.62 1.11", "H -1.53 2.39 -1.45", "H -3.24 2.01 -1.20", "H -2.22 2.50 0.16", "H -2.86 -0.02 1.78", "O -0.67 0.63 -3.51", "H 2.17 -2.90 1.04", "H -1.03 -2.64 -0.92", "O 0.44 -2.59 -3.87", "H -0.67 -2.68 0.79", "Si -1.99 -0.28 -3.40", "Si 1.68 -3.48 -3.34", "O 3.01 -2.56 -3.41", "O 3.13 1.92 -2.51", "O 1.73 0.89 -4.57", "O 1.42 -3.99 -1.84", "H -4.53 1.50 0.85"]}, "run_times": ["the ground state of a slab in VASP, in PBEsol and then r²SCAN and then HSE06, with its answer to a field (164 atoms): 1,730 s on 16 vCPUs (AMD EPYC).", "a core hole of a slab in VASP, in PBEsol and then r²SCAN and then HSE06, 4 runs (164 atoms): 860 to 1,045 s each on 16 vCPUs (AMD EPYC, Intel Xeon)."]}